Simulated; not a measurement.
{"material": "CuAl on diamond(111)", "family": "contacts to diamond", "design": {"semiconductor": "diamond", "face": "(111)", "contact": "CuAl", "termination": null}, "name": "CuAl on diamond(111)", "semiconductor": "diamond", "semiconductor_face": "(111)", "contact": "CuAl", "contact_structure": "relaxed from COD 9017528", "contact_space_group": "C2/m", "spin": "none, so any magnetic order is left out", "terminating_element": null, "segregated_element": null, "method": "Periodic cells of alternating semiconductor and contact, each with two interfaces and its own orientation of the contact, which takes the strain. The learned potential PET-MAD chose each cell's endings and arrangement. Our DFT code then relaxed all but the semiconductor's middle in r²SCAN (PAW, 480 eV). A barrier joins r²SCAN's Fermi level to the bulk's HSE06 band edges through the electrostatic potential in that middle, with spin–orbit coupling in the valence edge. It and the interface energy are means of the cell's two interfaces. The interface energy is against the bulk semiconductor and the strained contact, whose strain energy is the learned potential's, at the chemical potentials given, which are in the middle of any range that is left free, and against the pure element for any added atoms. That with no reservoir has each cell at the potentials that favour it least, of those that the two crystals allow. A relaxation has settled once its forces are under 0.12 eV/Å and the next step promises under 0.03 eV, or once they are under 0.35 eV/Å and two steps have gained under 0.03 eV.", "check_against_measurements": {"summary": "This method failed its comparison with measurements on such contacts. Against published hole barriers of 38 contacts on bare or terminated diamond, it was 0.62 eV off (root mean square), and 0.31 eV too high on average. The difference between two contacts or terminations was 0.66 eV off, which ties with the 0.67 eV of predicting none. Compounds and interface energies are unchecked. That comparison came before terminated faces were made to keep their order, and a rerun of most of those cases was no better. The calculated gap is 5.30 eV, against a measured 5.47 (as quoted by Baumann and Nemanich, Journal of Applied Physics 83, 2072, 1998). So these values are this method's, and aren't known to be a real contact's.", "properties": {}}, "notes": ["every interface is clean and at 0 K; the search lets the outer 3 to 4 Å of each crystal mix, which for a reactive metal can take up most or all of the contact, as that may be only 11 Å thick", "the search is short and can miss the lowest arrangement, and the barriers have no image lowering or band bending", "the k-mesh is shifted to leave out the zone's centre, so states at a band's very edge aren't sampled; a negative barrier means that the Fermi level lies in the band, and its size is rough", "VASP supplied the band edges' small steps from the k-mesh to the true extrema, and the spin–orbit shift"], "electron_barrier_eV": 4.31, "hole_barrier_eV": 0.99, "hse06_band_gap_eV": 5.3, "interface_energy_J_per_m2": 3.5, "interface_energy_with_no_reservoir_J_per_m2": 3.63, "values_are": "means over the cells", "cells_without_a_result": 0, "barrier_standard_error_eV": 0.08, "barrier_standard_error_is": "from the 0.14 eV by which such a contact's cells usually scatter", "chemical_potentials_against_the_elements_eV": {"C": 0.0, "Cu": -0.24, "Al": -0.24}, "cells": [{"contact_face": "(310)", "contact_strains_percent": [6.3, -3.7], "area_angstrom2": 54.9, "formula": "C182Al23Cu20", "electron_barrier_eV": 4.26, "hole_barrier_eV": 1.04, "interface_energy_J_per_m2": 3.5, "k_mesh": [4, 4, 1], "largest_force_eV_per_angstrom": 0.347, "relaxation_settled": true, "thickest_mixed_layer_angstrom": 0.1, "contact_atoms": 43, "contact_atoms_over_3.6_angstrom_from_the_semiconductors": 23, "structure_from_the_learned_potential": {"lattice_angstrom": [[-6.294, -2.18, 0.0], [0.0, -8.722, 0.0], [0.803, -1.288, 29.758]], "species": ["Al", "Al", "Al", "Cu", "Cu", "Al", "Cu", "Cu", "Al", "Cu", "Al", "Al", "C", "Al", "C", "C", "C", "C", "C", "C", "C", "C", "C", "C", "C", "C", "C", "C", "C", "C", "C", "C", "C", "C", "C", "C", "C", "C", "C", "C", "C", "C", "C", "C", "C", "C", "C", "C", "C", "C", "C", "C", "C", "C", "C", "C", "C", "C", "C", "C", "C", "C", "C", "C", "C", "C", "C", "C", "C", "C", "C", "C", "C", "C", "C", "C", "C", "C", "C", "C", "C", "C", "C", "C", "C", "C", "C", "C", "C", "C", "C", "C", "C", "C", "C", "C", "C", "C", "C", "C", "C", "C", "C", "C", "C", "C", "C", "C", "C", "C", "C", "C", "C", "C", "C", "C", "C", "C", "C", "C", "C", "C", "C", "C", "C", "C", "C", "C", "C", "C", "C", "C", "C", "C", "C", "C", "C", "C", "C", "C", "C", "C", "C", "C", "C", "C", "C", "C", "C", "C", "C", "C", "C", "C", "C", "C", "C", "C", "C", "C", "C", "C", "C", "C", "C", "C", "C", "C", "C", "C", "C", "C", "C", "C", "C", "C", "C", "C", "C", "C", "C", "C", "C", "C", "C", "C", "C", "C", "C", "C", "C", "C", "C", "C", "Al", "C", "Al", "Al", "Cu", "Al", "Cu", "Cu", "Al", "Cu", "Cu", "Al", "Al", "Al", "Cu", "Cu", "Al", "Cu", "Al", "Cu", "Cu", "Al", "Al", "Al", "Cu", "Cu", "Al", "Cu", "Al", "Cu", "Cu"], "cartesian_positions_angstrom": [[-5.679, -2.984, -12.52], [-5.08, -5.907, -12.372], [-5.542, -8.704, -12.368], [-1.033, -4.594, -11.913], [-1.344, -2.09, -11.741], [-2.95, -8.5, -11.266], [-2.954, -5.868, -10.875], [-4.788, -10.094, -10.561], [-3.168, -3.355, -10.484], [-4.857, -7.395, -10.302], [-0.823, -6.532, -10.174], [-0.573, -0.463, -10.134], [-2.555, -1.396, -10.106], [-0.067, -3.147, -10.011], [-2.524, -1.44, -8.541], [-2.516, -5.826, -8.552], [-3.756, -3.641, -8.515], [-5.038, -10.182, -8.5], [-3.804, -7.982, -8.471], [-1.236, -7.984, -8.478], [-6.285, -3.656, -8.458], [-5.052, -5.814, -8.456], [-0.004, -5.816, -8.445], [-1.259, -3.634, -8.449], [-3.768, -5.096, -8.052], [-2.529, -7.274, -8.048], [-3.794, -9.431, -8.032], [-5.014, -2.918, -8.014], [-2.512, -2.908, -7.987], [-1.271, -5.088, -8.002], [-5.04, -7.265, -7.964], [-1.258, -0.728, -7.972], [-6.28, -9.451, -7.953], [-0.009, -2.911, -7.906], [-3.773, -9.441, -6.438], [-3.77, -5.077, -6.443], [-5.028, -2.911, -6.428], [-2.526, -7.265, -6.434], [-2.526, -2.901, -6.425], [-1.269, -5.094, -6.421], [-1.262, -0.73, -6.418], [-5.039, -7.26, -6.396], [0.004, -7.27, -6.404], [0.005, -2.904, -6.383], [-2.517, -4.359, -5.915], [-2.515, -8.716, -5.922], [-3.778, -2.171, -5.917], [-1.267, -6.545, -5.912], [-3.773, -6.523, -5.918], [-5.025, -4.361, -5.904], [-5.033, -8.721, -5.906], [-6.292, -2.187, -5.91], [-1.264, -2.184, -5.903], [-6.305, -6.543, -5.899], [-3.778, -2.172, -4.369], [-2.515, -4.365, -4.366], [-1.262, -6.548, -4.37], [-2.522, -8.718, -4.376], [-5.03, -4.358, -4.363], [-3.768, -6.541, -4.365], [-0.002, -4.364, -4.361], [-6.29, -2.177, -4.366], [-5.032, -8.726, -4.365], [-1.267, -2.177, -4.364], [-5.035, -10.174, -3.847], [-2.519, -1.446, -3.849], [-3.777, -7.998, -3.853], [-5.033, -5.814, -3.854], [-1.262, -8.001, -3.856], [-2.51, -5.816, -3.849], [-3.772, -3.63, -3.853], [-0.002, -5.819, -3.856], [-1.259, -3.632, -3.853], [-0.003, -1.45, -3.855], [-5.036, -10.175, -2.313], [-2.518, -1.454, -2.313], [-3.777, -7.995, -2.313], [-5.036, -5.814, -2.313], [-1.259, -7.995, -2.313], [-2.518, -5.814, -2.313], [-3.777, -3.634, -2.313], [0.0, -5.814, -2.313], [-1.259, -3.634, -2.313], [0.0, -1.454, -2.313], [-3.777, -9.448, -1.799], [-1.259, -0.727, -1.799], [-2.518, -7.268, -1.799], [-3.777, -5.088, -1.799], [0.0, -7.268, -1.799], [-1.259, -5.088, -1.799], [-2.518, -2.907, -1.799], [-5.036, -7.268, -1.799], [0.0, -2.907, -1.799], [-5.036, -2.907, -1.799], [-3.777, -9.448, -0.257], [-1.259, -0.727, -0.257], [-2.518, -7.268, -0.257], [-3.777, -5.088, -0.257], [0.0, -7.268, -0.257], [-1.259, -5.088, -0.257], [-2.518, -2.907, -0.257], [-5.036, -7.268, -0.257], [0.0, -2.907, -0.257], [-5.036, -2.907, -0.257], [-2.518, -8.722, 0.257], [0.0, -8.722, 0.257], [-1.259, -6.541, 0.257], [-2.518, -4.361, 0.257], [-5.036, -8.722, 0.257], [0.0, -4.361, 0.257], [-1.259, -2.18, 0.257], [-3.777, -6.541, 0.257], [-5.036, -4.361, 0.257], [-3.777, -2.18, 0.257], [-2.518, -8.722, 1.799], [0.0, -8.722, 1.799], [-1.259, -6.541, 1.799], [-2.518, -4.361, 1.799], [-5.036, -8.722, 1.799], [0.0, -4.361, 1.799], [-1.259, -2.18, 1.799], [-3.777, -6.541, 1.799], [-5.036, -4.361, 1.799], [-3.777, -2.18, 1.799], [-1.259, -7.995, 2.313], [-5.036, -10.175, 2.313], [0.0, -5.814, 2.313], [-1.259, -3.634, 2.313], [-3.777, -7.995, 2.313], [-5.036, -5.814, 2.313], [0.0, -1.454, 2.313], [-2.518, -5.814, 2.313], [-3.777, -3.634, 2.313], [-2.518, -1.454, 2.313], [-1.257, -7.993, 3.854], [-5.036, -10.172, 3.852], [-0.002, -5.814, 3.854], [-1.26, -3.633, 3.854], [-3.776, -7.992, 3.853], [-5.033, -5.814, 3.849], [0.006, -1.455, 3.854], [-2.516, -5.812, 3.85], [-3.776, -3.632, 3.85], [-2.516, -1.449, 3.854], [-1.252, -0.724, 4.362], [-6.292, -9.446, 4.367], [-2.519, -7.263, 4.362], [-6.288, -5.092, 4.36], [-2.524, -2.905, 4.364], [-1.26, -5.085, 4.368], [-5.029, -2.904, 4.367], [-3.779, -9.447, 4.365], [-5.034, -7.267, 4.366], [-3.775, -5.087, 4.363], [-1.251, -0.726, 5.898], [-6.292, -5.092, 5.896], [-2.526, -7.266, 5.901], [-1.261, -5.084, 5.909], [-6.292, -9.449, 5.908], [-2.531, -2.906, 5.905], [-5.027, -2.905, 5.917], [-5.031, -7.268, 5.918], [-3.778, -9.444, 5.916], [-3.776, -5.083, 5.914], [-1.261, -2.186, 6.378], [-2.509, -8.722, 6.398], [-1.268, -6.54, 6.403], [0.003, -4.362, 6.414], [-6.283, -10.902, 6.417], [-5.04, -4.365, 6.425], [-2.52, -4.357, 6.427], [-3.776, -6.536, 6.432], [-5.037, -8.721, 6.431], [-3.778, -2.171, 6.439], [-1.258, -2.175, 7.9], [-1.276, -6.539, 7.953], [-2.516, -8.722, 7.964], [-0.008, -4.364, 7.969], [-5.042, -4.355, 7.989], [-6.292, -2.187, 7.996], [-2.538, -4.348, 8.009], [-3.766, -6.556, 8.027], [-5.029, -8.717, 8.043], [-3.786, -2.174, 8.049], [-1.26, -7.994, 8.446], [-0.011, -1.46, 8.448], [-2.504, -1.452, 8.446], [-1.272, -3.609, 8.451], [-3.755, -8.006, 8.465], [-0.025, -5.827, 8.475], [-2.521, -5.806, 8.491], [-3.796, -3.627, 8.51], [-5.045, -10.167, 8.538], [-5.038, -5.826, 8.532], [-1.204, -1.942, 10.01], [-5.002, -5.868, 10.098], [-0.691, -4.622, 10.13], [-0.42, -7.273, 10.158], [-2.686, -8.584, 10.315], [-4.397, -3.904, 10.473], [-2.778, -5.89, 10.55], [-4.585, -10.115, 10.871], [-4.603, -7.487, 11.253], [-6.209, -5.18, 11.734], [-0.221, -0.491, 11.906], [-1.997, -7.276, 12.356], [-2.464, -1.36, 12.374], [-1.873, -4.281, 12.513], [-3.881, -5.588, 12.878], [-4.166, -2.999, 12.882], [-5.56, -9.455, 13.178], [-5.832, -6.953, 13.535], [-6.126, -4.396, 14.002], [-1.337, -8.708, 14.217], [-1.444, -6.085, 14.47], [-3.554, -7.236, 14.745], [-3.373, -4.274, 14.875], [-3.192, -1.32, 15.005], [-5.304, -2.464, 15.28], [-5.414, -8.563, 15.537], [-0.624, -4.152, 15.747], [-0.915, -1.599, 16.218], [-1.189, -7.817, 16.572], [-2.588, -5.552, 16.87], [-2.868, -2.962, 16.874]]}, "structure_relaxed_in_r2scan": {"lattice_angstrom": [[-6.294, -2.18, 0.0], [0.0, -8.722, 0.0], [0.722, -1.326, 29.831]], "species": ["Al", "Al", "Al", "Cu", "Cu", "Al", "Cu", "Cu", "Al", "Cu", "Al", "Al", "C", "Al", "C", "C", "C", "C", "C", "C", "C", "C", "C", "C", "C", "C", "C", "C", "C", "C", "C", "C", "C", "C", "C", "C", "C", "C", "C", "C", "C", "C", "C", "C", "C", "C", "C", "C", "C", "C", "C", "C", "C", "C", "C", "C", "C", "C", "C", "C", "C", "C", "C", "C", "C", "C", "C", "C", "C", "C", "C", "C", "C", "C", "C", "C", "C", "C", "C", "C", "C", "C", "C", "C", "C", "C", "C", "C", "C", "C", "C", "C", "C", "C", "C", "C", "C", "C", "C", "C", "C", "C", "C", "C", "C", "C", "C", "C", "C", "C", "C", "C", "C", "C", "C", "C", "C", "C", "C", "C", "C", "C", "C", "C", "C", "C", "C", "C", "C", "C", "C", "C", "C", "C", "C", "C", "C", "C", "C", "C", "C", "C", "C", "C", "C", "C", "C", "C", "C", "C", "C", "C", "C", "C", "C", "C", "C", "C", "C", "C", "C", "C", "C", "C", "C", "C", "C", "C", "C", "C", "C", "C", "C", "C", "C", "C", "C", "C", "C", "C", "C", "C", "C", "C", "C", "C", "C", "C", "C", "C", "C", "C", "C", "C", "Al", "C", "Al", "Al", "Cu", "Al", "Cu", "Cu", "Al", "Cu", "Cu", "Al", "Al", "Al", "Cu", "Cu", "Al", "Cu", "Al", "Cu", "Cu", "Al", "Al", "Al", "Cu", "Cu", "Al", "Cu", "Al", "Cu", "Cu"], "cartesian_positions_angstrom": [[-5.635, -2.971, -12.528], [-5.114, -5.842, -12.401], [-5.552, -8.664, -12.37], [-1.039, -4.574, -11.989], [-1.335, -2.055, -11.769], [-2.95, -8.463, -11.228], [-2.968, -5.877, -10.991], [-4.757, -10.078, -10.546], [-3.127, -3.369, -10.461], [-4.856, -7.338, -10.279], [-0.857, -6.469, -10.15], [-0.54, -0.454, -10.125], [-2.558, -1.406, -10.111], [-0.087, -3.153, -10.012], [-2.522, -1.444, -8.532], [-2.507, -5.82, -8.501], [-3.761, -3.64, -8.514], [-5.043, -10.18, -8.478], [-3.797, -7.981, -8.462], [-1.244, -7.984, -8.461], [-6.283, -3.653, -8.449], [-5.05, -5.823, -8.456], [0.0, -5.814, -8.438], [-1.25, -3.63, -8.447], [-3.775, -5.091, -8.056], [-2.526, -7.27, -8.036], [-3.784, -9.438, -8.024], [-5.013, -2.915, -8.01], [-2.512, -2.908, -7.992], [-1.261, -5.079, -7.984], [-5.041, -7.266, -7.955], [-1.263, -0.73, -7.968], [-6.284, -9.45, -7.96], [0.005, -2.908, -7.901], [-3.779, -9.445, -6.434], [-3.777, -5.089, -6.444], [-5.029, -2.908, -6.43], [-2.52, -7.265, -6.425], [-2.521, -2.901, -6.432], [-1.263, -5.086, -6.415], [-1.263, -0.726, -6.417], [-5.038, -7.268, -6.408], [0.004, -7.273, -6.411], [0.001, -2.907, -6.383], [-2.524, -4.361, -5.924], [-2.52, -8.72, -5.921], [-3.776, -2.178, -5.92], [-1.259, -6.539, -5.916], [-3.778, -6.536, -5.924], [-5.03, -4.359, -5.912], [-5.036, -8.721, -5.908], [-6.291, -2.183, -5.913], [-1.265, -2.179, -5.905], [-6.293, -6.545, -5.895], [-3.778, -2.178, -4.37], [-2.525, -4.362, -4.372], [-1.261, -6.548, -4.368], [-2.517, -8.72, -4.368], [-5.029, -4.359, -4.367], [-3.777, -6.539, -4.374], [0.0, -4.36, -4.359], [-6.294, -2.183, -4.367], [-5.04, -8.717, -4.364], [-1.264, -2.179, -4.366], [-5.035, -10.172, -3.856], [-2.52, -1.452, -3.855], [-3.775, -7.992, -3.857], [-5.032, -5.812, -3.854], [-1.259, -7.998, -3.854], [-2.519, -5.818, -3.857], [-3.778, -3.63, -3.854], [-0.007, -5.811, -3.852], [-1.263, -3.636, -3.855], [-0.0, -1.455, -3.855], [-5.036, -10.175, -2.313], [-2.518, -1.454, -2.313], [-3.777, -7.995, -2.313], [-5.036, -5.814, -2.313], [-1.259, -7.995, -2.313], [-2.518, -5.814, -2.313], [-3.777, -3.634, -2.313], [0.0, -5.814, -2.313], [-1.259, -3.634, -2.313], [0.0, -1.454, -2.313], [-3.777, -9.448, -1.799], [-1.259, -0.727, -1.799], [-2.518, -7.268, -1.799], [-3.777, -5.088, -1.799], [0.0, -7.268, -1.799], [-1.259, -5.088, -1.799], [-2.518, -2.907, -1.799], [-5.036, -7.268, -1.799], [0.0, -2.907, -1.799], [-5.036, -2.907, -1.799], [-3.777, -9.448, -0.257], [-1.259, -0.727, -0.257], [-2.518, -7.268, -0.257], [-3.777, -5.088, -0.257], [0.0, -7.268, -0.257], [-1.259, -5.088, -0.257], [-2.518, -2.907, -0.257], [-5.036, -7.268, -0.257], [0.0, -2.907, -0.257], [-5.036, -2.907, -0.257], [-2.518, -8.722, 0.257], [0.0, -8.722, 0.257], [-1.259, -6.541, 0.257], [-2.518, -4.361, 0.257], [-5.036, -8.722, 0.257], [0.0, -4.361, 0.257], [-1.259, -2.18, 0.257], [-3.777, -6.541, 0.257], [-5.036, -4.361, 0.257], [-3.777, -2.18, 0.257], [-2.518, -8.722, 1.799], [0.0, -8.722, 1.799], [-1.259, -6.541, 1.799], [-2.518, -4.361, 1.799], [-5.036, -8.722, 1.799], [0.0, -4.361, 1.799], [-1.259, -2.18, 1.799], [-3.777, -6.541, 1.799], [-5.036, -4.361, 1.799], [-3.777, -2.18, 1.799], [-1.259, -7.995, 2.313], [-5.036, -10.175, 2.313], [0.0, -5.814, 2.313], [-1.259, -3.634, 2.313], [-3.777, -7.995, 2.313], [-5.036, -5.814, 2.313], [0.0, -1.454, 2.313], [-2.518, -5.814, 2.313], [-3.777, -3.634, 2.313], [-2.518, -1.454, 2.313], [-1.26, -7.994, 3.852], [-5.033, -10.176, 3.856], [0.004, -5.811, 3.856], [-1.266, -3.632, 3.854], [-3.777, -7.993, 3.857], [-5.036, -5.815, 3.855], [0.0, -1.46, 3.854], [-2.518, -5.811, 3.855], [-3.781, -3.64, 3.856], [-2.52, -1.454, 3.855], [-1.256, -0.725, 4.361], [-6.292, -9.445, 4.365], [-2.518, -7.264, 4.367], [-6.295, -5.095, 4.368], [-2.53, -2.907, 4.367], [-1.258, -5.084, 4.366], [-5.036, -2.909, 4.37], [-3.778, -9.448, 4.369], [-5.032, -7.267, 4.372], [-3.778, -5.093, 4.375], [-1.257, -0.726, 5.896], [-6.298, -5.093, 5.906], [-2.518, -7.263, 5.91], [-1.261, -5.084, 5.912], [-6.29, -9.445, 5.915], [-2.533, -2.908, 5.913], [-5.036, -2.912, 5.922], [-5.028, -7.274, 5.924], [-3.77, -9.448, 5.919], [-3.779, -5.086, 5.925], [-1.268, -2.183, 6.385], [-2.51, -8.717, 6.405], [-1.261, -6.534, 6.41], [0.009, -4.366, 6.416], [-6.291, -10.898, 6.415], [-5.041, -4.371, 6.43], [-2.524, -4.359, 6.431], [-3.775, -6.541, 6.435], [-5.028, -8.726, 6.43], [-3.787, -2.175, 6.441], [-1.259, -2.177, 7.902], [-1.27, -6.535, 7.959], [-2.512, -8.725, 7.954], [0.006, -4.354, 7.967], [-5.044, -4.362, 7.99], [-6.291, -2.183, 7.984], [-2.536, -4.353, 8.012], [-3.768, -6.557, 8.026], [-5.028, -8.723, 8.039], [-3.776, -2.183, 8.054], [-1.261, -7.992, 8.435], [-0.007, -1.45, 8.448], [-2.503, -1.448, 8.455], [-1.269, -3.613, 8.45], [-3.757, -8.014, 8.465], [-0.015, -5.823, 8.458], [-2.512, -5.81, 8.479], [-3.793, -3.634, 8.515], [-5.04, -10.173, 8.502], [-5.028, -5.825, 8.533], [-1.171, -1.936, 10.012], [-4.994, -5.862, 10.113], [-0.714, -4.634, 10.125], [-0.382, -7.344, 10.144], [-2.679, -8.643, 10.281], [-4.423, -3.899, 10.464], [-2.792, -5.905, 10.547], [-4.566, -10.108, 10.997], [-4.593, -7.525, 11.226], [-6.216, -5.21, 11.77], [-0.206, -0.509, 11.988], [-1.99, -7.319, 12.368], [-2.422, -1.424, 12.405], [-1.911, -4.295, 12.529], [-3.906, -5.642, 12.905], [-4.166, -3.034, 12.905], [-5.61, -9.446, 13.206], [-5.872, -6.953, 13.575], [-6.131, -4.412, 14.038], [-1.367, -8.739, 14.278], [-1.475, -6.11, 14.5], [-3.581, -7.263, 14.781], [-3.41, -4.295, 14.916], [-3.24, -1.32, 15.053], [-5.343, -2.48, 15.332], [-5.451, -8.57, 15.553], [-0.688, -4.177, 15.794], [-0.949, -1.636, 16.256], [-1.213, -7.862, 16.623], [-2.653, -5.554, 16.929], [-2.92, -2.946, 16.924]]}}, {"contact_face": "(310)", "contact_strains_percent": [6.3, -3.7], "area_angstrom2": 54.9, "formula": "C200Al25Cu21", "electron_barrier_eV": 4.37, "hole_barrier_eV": 0.92, "interface_energy_J_per_m2": 3.46, "rough_electron_barriers_at_the_semiconductors_upper_and_lower_faces_from_the_field_in_its_middle_eV": [4.49, 4.25], "k_mesh": [4, 4, 1], "largest_force_eV_per_angstrom": 0.261, "relaxation_settled": true, "thickest_mixed_layer_angstrom": 0.0, "contact_atoms": 46, "contact_atoms_over_3.6_angstrom_from_the_semiconductors": 26, "structure_from_the_learned_potential": {"lattice_angstrom": [[-1.259, 6.541, 0.0], [-7.553, -4.361, 0.0], [0.941, -2.126, 32.767]], "species": ["Cu", "Cu", "Al", "Cu", "Al", "Cu", "Cu", "Al", "Al", "Cu", "Al", "Al", "Al", "C", "C", "C", "C", "C", "C", "C", "C", "C", "C", "C", "C", "C", "C", "C", "C", "C", "C", "C", "C", "C", "C", "C", "C", "C", "C", "C", "C", "C", "C", "C", "C", "C", "C", "C", "C", "C", "C", "C", "C", "C", "C", "C", "C", "C", "C", "C", "C", "C", "C", "C", "C", "C", "C", "C", "C", "C", "C", "C", "C", "C", "C", "C", "C", "C", "C", "C", "C", "C", "C", "C", "C", "C", "C", "C", "C", "C", "C", "C", "C", "C", "C", "C", "C", "C", "C", "C", "C", "C", "C", "C", "C", "C", "C", "C", "C", "C", "C", "C", "C", "C", "C", "C", "C", "C", "C", "C", "C", "C", "C", "C", "C", "C", "C", "C", "C", "C", "C", "C", "C", "C", "C", "C", "C", "C", "C", "C", "C", "C", "C", "C", "C", "C", "C", "C", "C", "C", "C", "C", "C", "C", "C", "C", "C", "C", "C", "C", "C", "C", "C", "C", "C", "C", "C", "C", "C", "C", "C", "C", "C", "C", "C", "C", "C", "C", "C", "C", "C", "C", "C", "C", "C", "C", "C", "C", "C", "C", "C", "C", "C", "C", "C", "C", "C", "C", "C", "C", "C", "C", "C", "C", "C", "C", "C", "C", "C", "C", "C", "C", "C", "Al", "Al", "Al", "Al", "Al", "Cu", "Cu", "Cu", "Cu", "Cu", "Al", "Al", "Al", "Cu", "Cu", "Al", "Cu", "Al", "Cu", "Cu", "Al", "Al", "Al", "Cu", "Cu", "Al", "Cu", "Al", "Cu", "Cu", "Al", "Al", "Al"], "cartesian_positions_angstrom": [[-5.212, -1.458, -12.581], [-3.814, 4.426, -12.415], [-1.338, 5.412, -12.331], [-6.314, 0.695, -11.963], [-3.498, 0.283, -11.822], [-1.159, 1.06, -11.326], [-7.276, 3.058, -11.401], [-7.224, -1.42, -10.651], [-2.539, 2.994, -10.625], [-1.895, -1.025, -10.368], [-4.145, -2.144, -10.271], [-4.99, 1.462, -10.017], [-7.682, 1.292, -9.974], [-7.535, -1.446, -8.548], [-2.527, 2.914, -8.536], [-5.016, -1.473, -8.501], [-1.277, 0.717, -8.481], [-7.549, 2.878, -8.468], [-2.527, -1.449, -8.473], [-3.81, 0.734, -8.452], [-5.031, 2.915, -8.46], [-6.29, 0.743, -8.428], [-1.255, 5.086, -8.437], [-7.556, -2.915, -8.089], [-2.532, 1.455, -8.063], [-6.278, -0.735, -8.03], [-1.254, 3.625, -8.035], [-1.263, -0.724, -8.006], [-3.77, 3.637, -7.999], [-3.786, -0.72, -7.993], [-6.297, 3.618, -7.993], [-5.04, 1.465, -7.907], [-7.549, 1.452, -7.894], [-7.55, -2.913, -6.444], [-1.255, 3.62, -6.442], [-2.509, 1.458, -6.433], [-6.293, -0.731, -6.43], [-3.771, 3.633, -6.426], [-3.779, -0.72, -6.414], [-1.262, -0.717, -6.411], [-6.296, 3.633, -6.415], [-7.55, 1.456, -6.373], [-5.04, 1.467, -6.377], [-1.248, 2.175, -5.931], [-6.295, -2.181, -5.924], [-2.513, 4.36, -5.928], [-5.032, 4.363, -5.918], [-2.52, 0.008, -5.916], [-7.556, -0.011, -5.91], [-0.002, 0.003, -5.902], [-5.04, -0.0, -5.902], [-3.766, 2.182, -5.908], [-6.297, 2.19, -5.876], [-1.26, 2.177, -4.372], [-2.514, 4.365, -4.377], [-5.031, 4.36, -4.37], [-6.295, -2.18, -4.371], [-5.04, 0.0, -4.357], [-0.001, 0.006, -4.356], [-3.77, 2.18, -4.361], [-2.516, 0.004, -4.365], [-7.555, -0.003, -4.364], [-6.292, 2.186, -4.344], [-5.033, -1.456, -3.856], [-6.299, 0.726, -3.846], [-2.514, -1.453, -3.857], [-3.775, 0.725, -3.853], [-5.029, 2.911, -3.846], [-1.259, 0.728, -3.852], [-2.514, 2.913, -3.857], [-6.294, -3.627, -3.846], [-7.554, -1.457, -3.857], [-1.261, 5.088, -3.854], [-5.036, -1.454, -2.313], [-6.294, 0.727, -2.313], [-2.518, -1.454, -2.313], [-3.777, 0.727, -2.313], [-5.036, 2.907, -2.313], [-1.259, 0.727, -2.313], [-2.518, 2.907, -2.313], [-6.294, -3.634, -2.313], [-7.553, -1.454, -2.313], [-1.259, 5.088, -2.313], [-3.777, -0.727, -1.799], [-5.036, 1.454, -1.799], [-1.259, -0.727, -1.799], [-2.518, 1.454, -1.799], [-3.777, 3.634, -1.799], [-7.553, -2.907, -1.799], [-1.259, 3.634, -1.799], [-5.036, -2.907, -1.799], [-6.294, -0.727, -1.799], [-7.553, 1.454, -1.799], [-3.777, -0.727, -0.257], [-5.036, 1.454, -0.257], [-1.259, -0.727, -0.257], [-2.518, 1.454, -0.257], [-3.777, 3.634, -0.257], [-7.553, -2.907, -0.257], [-1.259, 3.634, -0.257], [-5.036, -2.907, -0.257], [-6.294, -0.727, -0.257], [-7.553, 1.454, -0.257], [-2.518, 0.0, 0.257], [-3.777, 2.18, 0.257], [-7.553, -4.361, 0.257], [-1.259, 2.18, 0.257], [-2.518, 4.361, 0.257], [-6.294, -2.18, 0.257], [-7.553, 0.0, 0.257], [-3.777, -2.18, 0.257], [-5.036, 0.0, 0.257], [-6.294, 2.18, 0.257], [-2.518, 0.0, 1.799], [-3.777, 2.18, 1.799], [-7.553, -4.361, 1.799], [-1.259, 2.18, 1.799], [-2.518, 4.361, 1.799], [-6.294, -2.18, 1.799], [-7.553, 0.0, 1.799], [-3.777, -2.18, 1.799], [-5.036, 0.0, 1.799], [-6.294, 2.18, 1.799], [-1.259, 0.727, 2.313], [-2.518, 2.907, 2.313], [-6.294, -3.634, 2.313], [-7.553, -1.454, 2.313], [-1.259, 5.088, 2.313], [-5.036, -1.454, 2.313], [-6.294, 0.727, 2.313], [-2.518, -1.454, 2.313], [-3.777, 0.727, 2.313], [-5.036, 2.907, 2.313], [-1.259, 0.718, 3.848], [-2.516, 2.904, 3.854], [-6.294, -3.64, 3.851], [-7.552, -1.458, 3.85], [-1.255, 5.081, 3.854], [-5.033, -1.457, 3.852], [-6.294, 0.719, 3.849], [-2.522, -1.462, 3.851], [-3.777, 0.721, 3.854], [-5.037, 2.897, 3.852], [-7.554, -2.913, 4.36], [-2.519, 5.806, 4.364], [-5.034, -2.912, 4.363], [-3.777, -0.731, 4.367], [-3.78, 3.628, 4.366], [-6.293, -0.732, 4.364], [-1.256, 3.63, 4.368], [-5.039, 1.445, 4.367], [-2.516, 1.448, 4.362], [-7.548, 1.45, 4.36], [-7.55, -2.909, 5.9], [-2.512, 5.808, 5.906], [-3.779, 3.632, 5.908], [-2.516, 1.449, 5.902], [-6.295, 3.632, 5.909], [-1.256, 3.634, 5.908], [-3.782, -0.73, 5.907], [-6.299, -0.735, 5.906], [-7.553, 1.45, 5.899], [-5.041, 1.448, 5.912], [-2.518, -0.008, 6.409], [-3.779, 2.177, 6.415], [-8.804, 2.18, 6.414], [-1.256, 2.179, 6.411], [-2.517, 4.357, 6.42], [-6.294, -2.185, 6.425], [-7.549, 0.003, 6.42], [-5.038, 4.361, 6.424], [-5.046, -0.008, 6.422], [-6.299, 2.177, 6.428], [-2.52, -0.024, 7.945], [-1.268, 2.167, 7.945], [-3.78, 2.166, 7.959], [-1.252, 6.529, 7.957], [-2.517, 4.349, 7.962], [-7.557, -0.008, 7.968], [-5.045, -0.017, 7.975], [-6.288, -2.197, 7.972], [-5.037, 4.353, 7.968], [-6.295, 2.168, 7.983], [-1.261, 0.709, 8.441], [-3.778, 0.704, 8.456], [-7.559, -1.472, 8.445], [-2.52, 2.893, 8.46], [-1.258, 5.083, 8.475], [-3.778, 5.074, 8.47], [-5.03, 2.904, 8.48], [-7.554, 2.894, 8.488], [-5.035, -1.47, 8.494], [-6.302, 0.719, 8.501], [-1.269, 0.72, 9.988], [-7.564, -1.463, 9.985], [-3.785, 0.699, 10.004], [-2.521, 2.882, 10.028], [-3.775, 5.083, 10.037], [-1.25, 5.086, 10.055], [-5.022, 2.902, 10.062], [-7.564, 2.895, 10.086], [-5.05, -1.482, 10.094], [-6.297, 0.72, 10.121], [-2.529, 1.42, 10.483], [-7.577, -2.903, 10.509], [-2.517, 5.804, 10.509], [-1.267, 3.622, 10.51], [-3.755, 3.636, 10.529], [-5.021, 1.452, 10.532], [-6.311, -0.751, 10.544], [-6.293, 3.602, 10.567], [-3.784, -0.747, 10.564], [-7.563, 1.451, 10.608], [-7.4, -1.21, 12.145], [-1.104, 0.596, 12.178], [-3.848, 1.092, 12.183], [-2.53, 4.168, 12.202], [-6.096, 2.983, 12.513], [-3.736, -1.226, 12.614], [-7.848, 1.361, 12.913], [-2.425, 2.171, 13.849], [-5.581, 0.886, 13.954], [-7.518, -2.818, 14.07], [-5.399, -1.553, 14.354], [-8.174, -0.466, 14.543], [-3.915, 4.067, 14.467], [-3.348, -0.045, 14.788], [-2.034, 5.923, 14.896], [-7.09, 2.326, 15.311], [-4.338, 2.036, 15.768], [-1.827, 1.58, 16.109], [-6.92, -1.885, 16.298], [-4.294, -2.454, 16.494], [-5.021, -0.12, 16.809], [-2.146, -1.118, 16.848], [-7.941, 0.183, 17.148], [-7.612, -4.084, 17.442], [-6.123, 1.935, 17.681], [-3.704, 2.839, 18.012], [-1.104, 2.432, 18.286], [-6.067, -2.286, 18.572], [-3.674, -1.443, 18.748], [-2.173, 4.625, 18.95], [-1.852, 0.325, 19.355], [-7.711, 1.704, 19.527], [-4.75, 0.66, 19.508]]}, "structure_relaxed_in_r2scan": {"lattice_angstrom": [[-1.259, 6.541, 0.0], [-7.553, -4.361, 0.0], [0.951, -2.168, 32.988]], "species": ["Cu", "Cu", "Al", "Cu", "Al", "Cu", "Cu", "Al", "Al", "Cu", "Al", "Al", "Al", "C", "C", "C", "C", "C", "C", "C", "C", "C", "C", "C", "C", "C", "C", "C", "C", "C", "C", "C", "C", "C", "C", "C", "C", "C", "C", "C", "C", "C", "C", "C", "C", "C", "C", "C", "C", "C", "C", "C", "C", "C", "C", "C", "C", "C", "C", "C", "C", "C", "C", "C", "C", "C", "C", "C", "C", "C", "C", "C", "C", "C", "C", "C", "C", "C", "C", "C", "C", "C", "C", "C", "C", "C", "C", "C", "C", "C", "C", "C", "C", "C", "C", "C", "C", "C", "C", "C", "C", "C", "C", "C", "C", "C", "C", "C", "C", "C", "C", "C", "C", "C", "C", "C", "C", "C", "C", "C", "C", "C", "C", "C", "C", "C", "C", "C", "C", "C", "C", "C", "C", "C", "C", "C", "C", "C", "C", "C", "C", "C", "C", "C", "C", "C", "C", "C", "C", "C", "C", "C", "C", "C", "C", "C", "C", "C", "C", "C", "C", "C", "C", "C", "C", "C", "C", "C", "C", "C", "C", "C", "C", "C", "C", "C", "C", "C", "C", "C", "C", "C", "C", "C", "C", "C", "C", "C", "C", "C", "C", "C", "C", "C", "C", "C", "C", "C", "C", "C", "C", "C", "C", "C", "C", "C", "C", "C", "C", "C", "C", "C", "C", "Al", "Al", "Al", "Al", "Al", "Cu", "Cu", "Cu", "Cu", "Cu", "Al", "Al", "Al", "Cu", "Cu", "Al", "Cu", "Al", "Cu", "Cu", "Al", "Al", "Al", "Cu", "Cu", "Al", "Cu", "Al", "Cu", "Cu", "Al", "Al", "Al"], "cartesian_positions_angstrom": [[-5.14, -1.471, -12.627], [-3.732, 4.506, -12.452], [-1.308, 5.42, -12.395], [-6.278, 0.68, -12.014], [-3.51, 0.341, -11.891], [-1.162, 1.075, -11.441], [-7.257, 3.027, -11.382], [-7.184, -1.452, -10.656], [-2.488, 3.043, -10.617], [-1.843, -0.96, -10.332], [-4.132, -2.069, -10.248], [-5.02, 1.461, -10.017], [-7.73, 1.221, -10.002], [-7.536, -1.445, -8.541], [-2.522, 2.923, -8.528], [-5.02, -1.463, -8.489], [-1.28, 0.718, -8.455], [-7.547, 2.889, -8.447], [-2.531, -1.442, -8.469], [-3.814, 0.734, -8.462], [-5.032, 2.921, -8.456], [-6.294, 0.742, -8.437], [-1.256, 5.091, -8.441], [-7.558, -2.914, -8.095], [-2.534, 1.458, -8.072], [-6.284, -0.732, -8.022], [-1.25, 3.633, -8.025], [-1.262, -0.72, -7.984], [-3.773, 3.643, -8.0], [-3.785, -0.715, -7.986], [-6.302, 3.626, -7.994], [-5.04, 1.468, -7.901], [-7.548, 1.462, -7.896], [-7.558, -2.911, -6.434], [-1.253, 3.624, -6.444], [-2.522, 1.452, -6.435], [-6.288, -0.729, -6.439], [-3.778, 3.638, -6.429], [-3.78, -0.717, -6.423], [-1.264, -0.73, -6.415], [-6.296, 3.631, -6.417], [-7.553, 1.457, -6.379], [-5.036, 1.464, -6.384], [-1.263, 2.175, -5.939], [-6.296, -2.181, -5.931], [-2.513, 4.353, -5.926], [-5.038, 4.368, -5.919], [-2.518, 0.002, -5.917], [-7.55, -0.008, -5.918], [-0.009, 0.002, -5.911], [-5.038, 0.002, -5.902], [-3.772, 2.188, -5.909], [-6.295, 2.186, -5.885], [-1.257, 2.182, -4.374], [-2.516, 4.359, -4.377], [-5.038, 4.363, -4.371], [-6.298, -2.184, -4.37], [-5.035, 0.0, -4.362], [-0.004, 0.004, -4.366], [-3.774, 2.183, -4.364], [-2.516, -0.001, -4.367], [-7.558, -0.005, -4.374], [-6.294, 2.183, -4.357], [-5.038, -1.452, -3.856], [-6.299, 0.724, -3.854], [-2.518, -1.458, -3.859], [-3.772, 0.727, -3.855], [-5.036, 2.911, -3.852], [-1.26, 0.73, -3.857], [-2.517, 2.908, -3.858], [-6.296, -3.636, -3.852], [-7.552, -1.453, -3.858], [-1.261, 5.087, -3.858], [-5.036, -1.454, -2.313], [-6.294, 0.727, -2.313], [-2.518, -1.454, -2.313], [-3.777, 0.727, -2.313], [-5.036, 2.907, -2.313], [-1.259, 0.727, -2.313], [-2.518, 2.907, -2.313], [-6.294, -3.634, -2.313], [-7.553, -1.454, -2.313], [-1.259, 5.088, -2.313], [-3.777, -0.727, -1.799], [-5.036, 1.454, -1.799], [-1.259, -0.727, -1.799], [-2.518, 1.454, -1.799], [-3.777, 3.634, -1.799], [-7.553, -2.907, -1.799], [-1.259, 3.634, -1.799], [-5.036, -2.907, -1.799], [-6.294, -0.727, -1.799], [-7.553, 1.454, -1.799], [-3.777, -0.727, -0.257], [-5.036, 1.454, -0.257], [-1.259, -0.727, -0.257], [-2.518, 1.454, -0.257], [-3.777, 3.634, -0.257], [-7.553, -2.907, -0.257], [-1.259, 3.634, -0.257], [-5.036, -2.907, -0.257], [-6.294, -0.727, -0.257], [-7.553, 1.454, -0.257], [-2.518, 0.0, 0.257], [-3.777, 2.18, 0.257], [-7.553, -4.361, 0.257], [-1.259, 2.18, 0.257], [-2.518, 4.361, 0.257], [-6.294, -2.18, 0.257], [-7.553, 0.0, 0.257], [-3.777, -2.18, 0.257], [-5.036, 0.0, 0.257], [-6.294, 2.18, 0.257], [-2.518, 0.0, 1.799], [-3.777, 2.18, 1.799], [-7.553, -4.361, 1.799], [-1.259, 2.18, 1.799], [-2.518, 4.361, 1.799], [-6.294, -2.18, 1.799], [-7.553, 0.0, 1.799], [-3.777, -2.18, 1.799], [-5.036, 0.0, 1.799], [-6.294, 2.18, 1.799], [-1.259, 0.727, 2.313], [-2.518, 2.907, 2.313], [-6.294, -3.634, 2.313], [-7.553, -1.454, 2.313], [-1.259, 5.088, 2.313], [-5.036, -1.454, 2.313], [-6.294, 0.727, 2.313], [-2.518, -1.454, 2.313], [-3.777, 0.727, 2.313], [-5.036, 2.907, 2.313], [-1.263, 0.726, 3.852], [-2.518, 2.91, 3.854], [-6.292, -3.63, 3.854], [-7.55, -1.452, 3.854], [-1.256, 5.088, 3.854], [-5.033, -1.456, 3.856], [-6.293, 0.732, 3.855], [-2.519, -1.455, 3.855], [-3.775, 0.727, 3.854], [-5.035, 2.906, 3.856], [-7.555, -2.908, 4.362], [-2.517, 5.813, 4.364], [-5.032, -2.91, 4.372], [-3.778, -0.726, 4.368], [-3.777, 3.633, 4.369], [-6.291, -0.724, 4.364], [-1.257, 3.635, 4.365], [-5.033, 1.453, 4.372], [-2.519, 1.456, 4.366], [-7.551, 1.457, 4.368], [-7.548, -2.908, 5.903], [-2.514, 5.809, 5.904], [-3.777, 3.64, 5.912], [-2.518, 1.455, 5.905], [-6.299, 3.633, 5.918], [-1.256, 3.636, 5.906], [-3.775, -0.726, 5.911], [-6.296, -0.728, 5.911], [-7.554, 1.452, 5.911], [-5.036, 1.452, 5.92], [-2.514, -0.002, 6.413], [-3.777, 2.184, 6.419], [-8.81, 2.18, 6.419], [-1.255, 2.18, 6.411], [-2.514, 4.36, 6.423], [-6.294, -2.18, 6.433], [-7.55, 0.002, 6.426], [-5.041, 4.361, 6.424], [-5.04, -0.006, 6.427], [-6.297, 2.178, 6.429], [-2.518, -0.006, 7.949], [-1.259, 2.179, 7.942], [-3.777, 2.182, 7.962], [-1.254, 6.536, 7.961], [-2.519, 4.362, 7.966], [-7.549, 0.004, 7.975], [-5.036, 0.0, 7.983], [-6.288, -2.18, 7.984], [-5.037, 4.364, 7.974], [-6.296, 2.186, 7.989], [-1.259, 0.72, 8.439], [-3.773, 0.722, 8.459], [-7.557, -1.455, 8.459], [-2.511, 2.906, 8.456], [-1.254, 5.088, 8.474], [-3.78, 5.088, 8.478], [-5.032, 2.914, 8.481], [-7.558, 2.906, 8.492], [-5.031, -1.45, 8.505], [-6.293, 0.733, 8.495], [-1.26, 0.723, 9.966], [-7.562, -1.457, 9.994], [-3.769, 0.703, 10.01], [-2.503, 2.902, 9.998], [-3.778, 5.089, 10.047], [-1.246, 5.099, 10.045], [-5.026, 2.912, 10.056], [-7.559, 2.91, 10.086], [-5.037, -1.454, 10.101], [-6.295, 0.73, 10.129], [-2.505, 1.452, 10.476], [-7.575, -2.895, 10.512], [-2.515, 5.809, 10.503], [-1.264, 3.64, 10.513], [-3.742, 3.623, 10.523], [-5.02, 1.461, 10.501], [-6.308, -0.741, 10.55], [-6.29, 3.629, 10.567], [-3.766, -0.727, 10.577], [-7.563, 1.464, 10.569], [-7.384, -1.007, 12.208], [-1.112, 0.667, 12.117], [-3.789, 1.579, 12.113], [-2.572, 4.286, 12.186], [-6.312, 3.36, 12.573], [-3.715, -0.831, 12.709], [-7.805, 1.428, 12.977], [-2.402, 2.132, 13.998], [-5.446, 1.136, 13.866], [-7.471, -2.769, 14.084], [-5.474, -1.306, 14.478], [-8.303, -0.397, 14.682], [-4.18, 3.95, 14.37], [-3.421, -0.039, 15.072], [-2.429, 5.865, 14.272], [-7.078, 2.372, 15.38], [-4.33, 2.07, 15.946], [-1.775, 1.512, 16.236], [-6.909, -1.917, 16.408], [-4.244, -2.383, 16.588], [-4.944, -0.089, 17.091], [-1.946, -1.258, 16.788], [-7.795, 0.162, 17.33], [-7.551, -4.096, 17.618], [-6.1, 2.006, 17.83], [-3.677, 2.82, 18.195], [-1.088, 2.392, 18.427], [-6.003, -2.26, 18.718], [-3.58, -1.44, 18.844], [-2.129, 4.608, 19.036], [-1.683, 0.308, 19.643], [-7.619, 1.675, 19.705], [-4.597, 0.615, 19.814]]}}, {"contact_face": "(310)", "contact_strains_percent": [6.3, -3.7], "area_angstrom2": 54.9, "formula": "C200Al24Cu20", "electron_barrier_eV": 4.29, "hole_barrier_eV": 1.0, "interface_energy_J_per_m2": 3.56, "rough_electron_barriers_at_the_semiconductors_upper_and_lower_faces_from_the_field_in_its_middle_eV": [4.35, 4.23], "k_mesh": [4, 4, 1], "largest_force_eV_per_angstrom": 0.323, "relaxation_settled": true, "thickest_mixed_layer_angstrom": 0.0, "contact_atoms": 44, "contact_atoms_over_3.6_angstrom_from_the_semiconductors": 26, "structure_from_the_learned_potential": {"lattice_angstrom": [[-6.294, -2.18, 0.0], [0.0, -8.722, 0.0], [2.654, 0.704, 32.262]], "species": ["Cu", "Al", "Al", "Al", "Cu", "Cu", "Al", "Cu", "Cu", "Cu", "Al", "Al", "Al", "Al", "C", "C", "C", "C", "C", "C", "C", "C", "C", "C", "C", "C", "C", "C", "C", "C", "C", "C", "C", "C", "C", "C", "C", "C", "C", "C", "C", "C", "C", "C", "C", "C", "C", "C", "C", "C", "C", "C", "C", "C", "C", "C", "C", "C", "C", "C", "C", "C", "C", "C", "C", "C", "C", "C", "C", "C", "C", "C", "C", "C", "C", "C", "C", "C", "C", "C", "C", "C", "C", "C", "C", "C", "C", "C", "C", "C", "C", "C", "C", "C", "C", "C", "C", "C", "C", "C", "C", "C", "C", "C", "C", "C", "C", "C", "C", "C", "C", "C", "C", "C", "C", "C", "C", "C", "C", "C", "C", "C", "C", "C", "C", "C", "C", "C", "C", "C", "C", "C", "C", "C", "C", "C", "C", "C", "C", "C", "C", "C", "C", "C", "C", "C", "C", "C", "C", "C", "C", "C", "C", "C", "C", "C", "C", "C", "C", "C", "C", "C", "C", "C", "C", "C", "C", "C", "C", "C", "C", "C", "C", "C", "C", "C", "C", "C", "C", "C", "C", "C", "C", "C", "C", "C", "C", "C", "C", "C", "C", "C", "C", "C", "C", "C", "C", "C", "C", "C", "C", "C", "C", "C", "C", "C", "C", "C", "C", "C", "C", "C", "C", "C", "Al", "Al", "Al", "Al", "Al", "Cu", "Cu", "Cu", "Al", "Cu", "Cu", "Al", "Al", "Al", "Cu", "Cu", "Al", "Cu", "Al", "Cu", "Cu", "Al", "Al", "Al", "Cu", "Cu", "Al", "Cu", "Al", "Cu"], "cartesian_positions_angstrom": [[-2.793, -2.172, -14.85], [-0.694, -0.963, -14.683], [-1.265, -6.73, -14.472], [-0.77, -3.94, -14.445], [-5.266, -8.038, -14.033], [-5.091, -1.888, -13.86], [-3.528, -4.173, -13.571], [-3.354, -6.831, -12.953], [-1.491, -2.577, -12.666], [-1.652, -5.154, -12.398], [-3.338, -9.639, -12.29], [-5.403, -5.992, -12.235], [-5.956, -3.35, -12.166], [-6.194, -9.272, -12.107], [-3.785, -6.554, -10.588], [-2.534, -8.734, -10.564], [-2.49, -4.368, -10.553], [-1.269, -2.176, -10.551], [-1.241, -6.523, -10.536], [-5.05, -4.364, -10.539], [-3.778, -2.15, -10.539], [-6.288, -10.889, -10.509], [-5.049, -8.737, -10.499], [-6.286, -6.547, -10.503], [-3.767, -3.627, -10.14], [-2.52, -5.816, -10.102], [-3.783, -8.004, -10.08], [-1.276, -7.998, -10.086], [-1.252, -3.634, -10.06], [-2.527, -1.45, -10.028], [-5.028, -5.812, -10.026], [-0.005, -1.455, -10.015], [-6.288, -7.987, -10.002], [-5.027, -10.174, -9.996], [-3.771, -3.629, -8.494], [-2.522, -5.817, -8.49], [-3.773, -7.987, -8.483], [-1.258, -7.993, -8.484], [-1.256, -3.633, -8.478], [-2.518, -1.452, -8.468], [-0.007, -1.452, -8.464], [-5.026, -5.816, -8.468], [-5.036, -10.18, -8.455], [-6.294, -7.992, -8.457], [-2.512, -7.267, -7.98], [-1.264, -5.089, -7.971], [-2.514, -2.909, -7.976], [-3.774, -5.082, -7.982], [-1.265, -0.724, -7.962], [-6.293, -9.445, -7.955], [-5.034, -2.91, -7.968], [-3.779, -9.441, -7.966], [-6.291, -5.089, -7.969], [-5.03, -7.271, -7.958], [-1.267, -5.087, -6.424], [-1.262, -0.728, -6.42], [-2.519, -7.266, -6.428], [-2.521, -2.91, -6.426], [0.005, -2.911, -6.424], [-3.776, -5.086, -6.428], [-0.001, -7.269, -6.415], [-5.03, -7.259, -6.413], [-3.776, -9.448, -6.425], [-5.034, -2.912, -6.422], [-2.522, -4.362, -5.906], [-2.519, -8.72, -5.912], [-1.257, -2.185, -5.914], [-1.262, -6.542, -5.91], [-5.032, -8.718, -5.91], [-3.768, -6.537, -5.905], [-5.033, -4.36, -5.907], [-0.002, -8.724, -5.91], [-0.006, -4.362, -5.91], [-3.778, -2.182, -5.912], [-2.518, -8.723, -4.37], [-2.516, -4.362, -4.365], [-1.259, -2.179, -4.372], [-6.295, -2.179, -4.369], [-5.035, -8.723, -4.37], [-3.777, -6.542, -4.364], [-1.258, -6.539, -4.368], [-5.036, -4.361, -4.366], [-0.003, -4.361, -4.368], [-3.778, -2.179, -4.37], [-5.036, -10.175, -3.853], [-2.518, -1.456, -3.853], [-3.776, -7.998, -3.855], [-5.036, -5.816, -3.854], [-1.261, -7.993, -3.854], [-2.518, -5.816, -3.854], [-3.774, -3.633, -3.854], [0.003, -5.814, -3.854], [-1.259, -3.63, -3.856], [-0.002, -1.452, -3.854], [-5.036, -10.175, -2.313], [-2.518, -1.454, -2.313], [-3.777, -7.995, -2.313], [-5.036, -5.814, -2.313], [-1.259, -7.995, -2.313], [-2.518, -5.814, -2.313], [-3.777, -3.634, -2.313], [0.0, -5.814, -2.313], [-1.259, -3.634, -2.313], [0.0, -1.454, -2.313], [-3.777, -9.448, -1.799], [-1.259, -0.727, -1.799], [-2.518, -7.268, -1.799], [-3.777, -5.088, -1.799], [0.0, -7.268, -1.799], [-1.259, -5.088, -1.799], [-2.518, -2.907, -1.799], [-5.036, -7.268, -1.799], [0.0, -2.907, -1.799], [-5.036, -2.907, -1.799], [-3.777, -9.448, -0.257], [-1.259, -0.727, -0.257], [-2.518, -7.268, -0.257], [-3.777, -5.088, -0.257], [0.0, -7.268, -0.257], [-1.259, -5.088, -0.257], [-2.518, -2.907, -0.257], [-5.036, -7.268, -0.257], [0.0, -2.907, -0.257], [-5.036, -2.907, -0.257], [-2.518, -8.722, 0.257], [0.0, -8.722, 0.257], [-1.259, -6.541, 0.257], [-2.518, -4.361, 0.257], [-5.036, -8.722, 0.257], [0.0, -4.361, 0.257], [-1.259, -2.18, 0.257], [-3.777, -6.541, 0.257], [-5.036, -4.361, 0.257], [-3.777, -2.18, 0.257], [-2.518, -8.722, 1.799], [0.0, -8.722, 1.799], [-1.259, -6.541, 1.799], [-2.518, -4.361, 1.799], [-5.036, -8.722, 1.799], [0.0, -4.361, 1.799], [-1.259, -2.18, 1.799], [-3.777, -6.541, 1.799], [-5.036, -4.361, 1.799], [-3.777, -2.18, 1.799], [-1.259, -7.995, 2.313], [-5.036, -10.175, 2.313], [0.0, -5.814, 2.313], [-1.259, -3.634, 2.313], [-3.777, -7.995, 2.313], [-5.036, -5.814, 2.313], [0.0, -1.454, 2.313], [-2.518, -5.814, 2.313], [-3.777, -3.634, 2.313], [-2.518, -1.454, 2.313], [-1.262, -7.99, 3.855], [-5.036, -10.175, 3.857], [0.002, -5.811, 3.855], [-1.257, -3.631, 3.854], [-3.779, -7.995, 3.855], [-5.034, -5.812, 3.855], [0.004, -1.453, 3.852], [-2.517, -5.809, 3.854], [-3.776, -3.632, 3.856], [-2.519, -1.452, 3.853], [-1.254, -0.727, 4.354], [-2.522, -7.262, 4.364], [-3.779, -9.446, 4.364], [-1.257, -5.088, 4.364], [-6.291, -5.084, 4.364], [-5.034, -7.266, 4.372], [-2.516, -2.905, 4.367], [-5.036, -2.907, 4.37], [-0.001, -7.266, 4.37], [-3.778, -5.084, 4.373], [-1.247, -0.725, 5.899], [-3.771, -9.445, 5.906], [-2.518, -2.899, 5.911], [-6.295, -5.083, 5.906], [-1.261, -5.094, 5.904], [-2.518, -7.261, 5.908], [-5.045, -2.911, 5.918], [-5.034, -7.278, 5.916], [-3.775, -5.086, 5.922], [-0.003, -7.266, 5.924], [-0.004, -4.36, 6.391], [-2.502, -8.718, 6.394], [-3.79, -2.175, 6.406], [-2.512, -4.359, 6.412], [-1.252, -2.174, 6.417], [-3.781, -6.542, 6.419], [-5.034, -8.732, 6.43], [-1.263, -6.543, 6.433], [0.0, 0.006, 6.436], [-5.036, -4.363, 6.431], [-0.003, -4.358, 7.932], [-2.515, -8.719, 7.937], [-3.781, -2.173, 7.964], [-2.523, -4.365, 7.976], [-1.245, -2.185, 7.997], [-3.787, -6.546, 8.008], [-1.267, -6.533, 8.032], [0.01, -8.725, 8.035], [-5.039, -8.712, 8.035], [-5.029, -4.364, 8.04], [-2.513, -1.465, 8.442], [-3.764, -3.619, 8.465], [-1.266, -3.641, 8.475], [-3.762, -8.0, 8.453], [-5.052, -5.827, 8.467], [-0.008, -5.794, 8.485], [-1.255, -7.995, 8.501], [-2.54, -5.808, 8.498], [-5.027, -10.17, 8.521], [-6.291, -3.642, 8.515], [-0.005, -4.449, 10.05], [-2.787, -8.845, 10.043], [-2.832, -2.96, 10.131], [-2.811, -6.001, 10.51], [-6.059, -3.446, 10.545], [-4.884, -10.052, 10.668], [-0.918, -7.633, 10.705], [-4.893, -5.432, 11.613], [-4.463, -7.849, 11.95], [-2.942, -1.486, 12.101], [-2.844, -4.121, 12.249], [-0.795, -2.915, 12.628], [-0.896, -5.897, 12.466], [-1.127, -8.821, 12.876], [-5.3, -9.837, 13.161], [-5.142, -3.713, 13.379], [-3.603, -5.962, 13.718], [-3.351, -8.51, 14.062], [-3.145, -2.311, 14.363], [-1.566, -4.523, 14.475], [-1.435, -7.103, 14.786], [-5.645, -8.103, 15.026], [-5.867, -2.387, 15.257], [-6.056, -5.306, 15.37], [-3.885, -4.26, 15.691], [-3.776, -6.869, 15.992], [-2.25, -9.057, 16.167], [-2.001, -2.9, 16.521], [-1.676, -5.435, 16.876], [-0.296, -7.638, 17.212]]}, "structure_relaxed_in_r2scan": {"lattice_angstrom": [[-6.294, -2.18, 0.0], [0.0, -8.722, 0.0], [2.582, 0.834, 32.338]], "species": ["Cu", "Al", "Al", "Al", "Cu", "Cu", "Al", "Cu", "Cu", "Cu", "Al", "Al", "Al", "Al", "C", "C", "C", "C", "C", "C", "C", "C", "C", "C", "C", "C", "C", "C", "C", "C", "C", "C", "C", "C", "C", "C", "C", "C", "C", "C", "C", "C", "C", "C", "C", "C", "C", "C", "C", "C", "C", "C", "C", "C", "C", "C", "C", "C", "C", "C", "C", "C", "C", "C", "C", "C", "C", "C", "C", "C", "C", "C", "C", "C", "C", "C", "C", "C", "C", "C", "C", "C", "C", "C", "C", "C", "C", "C", "C", "C", "C", "C", "C", "C", "C", "C", "C", "C", "C", "C", "C", "C", "C", "C", "C", "C", "C", "C", "C", "C", "C", "C", "C", "C", "C", "C", "C", "C", "C", "C", "C", "C", "C", "C", "C", "C", "C", "C", "C", "C", "C", "C", "C", "C", "C", "C", "C", "C", "C", "C", "C", "C", "C", "C", "C", "C", "C", "C", "C", "C", "C", "C", "C", "C", "C", "C", "C", "C", "C", "C", "C", "C", "C", "C", "C", "C", "C", "C", "C", "C", "C", "C", "C", "C", "C", "C", "C", "C", "C", "C", "C", "C", "C", "C", "C", "C", "C", "C", "C", "C", "C", "C", "C", "C", "C", "C", "C", "C", "C", "C", "C", "C", "C", "C", "C", "C", "C", "C", "C", "C", "C", "C", "C", "C", "Al", "Al", "Al", "Al", "Al", "Cu", "Cu", "Cu", "Al", "Cu", "Cu", "Al", "Al", "Al", "Cu", "Cu", "Al", "Cu", "Al", "Cu", "Cu", "Al", "Al", "Al", "Cu", "Cu", "Al", "Cu", "Al", "Cu"], "cartesian_positions_angstrom": [[-2.664, -2.376, -14.996], [-0.616, -1.049, -14.712], [-1.18, -6.875, -14.511], [-0.73, -4.085, -14.462], [-5.15, -8.273, -14.064], [-4.918, -2.076, -13.874], [-3.466, -4.288, -13.558], [-3.327, -6.877, -13.135], [-1.498, -2.648, -12.677], [-1.597, -5.314, -12.403], [-3.311, -9.621, -12.275], [-5.429, -6.191, -12.279], [-5.917, -3.446, -12.16], [-6.163, -9.386, -12.084], [-3.788, -6.551, -10.543], [-2.537, -8.733, -10.557], [-2.496, -4.366, -10.543], [-1.268, -2.186, -10.541], [-1.237, -6.528, -10.542], [-5.043, -4.362, -10.524], [-3.782, -2.143, -10.527], [-6.292, -10.896, -10.518], [-5.052, -8.746, -10.495], [-6.279, -6.554, -10.499], [-3.766, -3.622, -10.147], [-2.525, -5.819, -10.105], [-3.79, -7.999, -10.081], [-1.281, -8.001, -10.078], [-1.25, -3.639, -10.057], [-2.516, -1.454, -10.03], [-5.025, -5.81, -10.022], [-0.012, -1.461, -10.008], [-6.29, -7.991, -9.994], [-5.032, -10.185, -9.98], [-3.766, -3.631, -8.5], [-2.524, -5.818, -8.488], [-3.782, -7.992, -8.49], [-1.266, -7.996, -8.487], [-1.256, -3.637, -8.479], [-2.514, -1.454, -8.471], [0.0, -1.451, -8.463], [-5.025, -5.808, -8.465], [-5.034, -10.18, -8.451], [-6.297, -7.994, -8.456], [-2.525, -7.27, -7.983], [-1.265, -5.089, -7.97], [-2.513, -2.909, -7.979], [-3.77, -5.08, -7.983], [-1.261, -0.728, -7.963], [-6.298, -9.45, -7.962], [-5.026, -2.911, -7.967], [-3.774, -9.443, -7.965], [-6.292, -5.086, -7.966], [-5.033, -7.263, -7.966], [-1.264, -5.085, -6.422], [-1.258, -0.718, -6.418], [-2.518, -7.264, -6.427], [-2.516, -2.905, -6.427], [-0.002, -2.908, -6.422], [-3.774, -5.084, -6.426], [-0.003, -7.267, -6.422], [-5.035, -7.265, -6.423], [-3.776, -9.443, -6.423], [-5.029, -2.907, -6.42], [-2.52, -4.357, -5.912], [-2.52, -8.716, -5.909], [-1.259, -2.176, -5.912], [-1.26, -6.539, -5.911], [-5.036, -8.718, -5.908], [-3.776, -6.539, -5.914], [-5.034, -4.359, -5.915], [0.004, -8.718, -5.908], [-0.001, -4.36, -5.909], [-3.772, -2.177, -5.911], [-2.519, -8.719, -4.367], [-2.521, -4.358, -4.369], [-1.26, -2.18, -4.369], [-6.294, -2.181, -4.366], [-5.036, -8.719, -4.366], [-3.775, -6.536, -4.37], [-1.26, -6.54, -4.368], [-5.036, -4.36, -4.372], [-0.001, -4.358, -4.367], [-3.777, -2.179, -4.368], [-5.036, -10.173, -3.855], [-2.518, -1.452, -3.855], [-3.777, -7.99, -3.856], [-5.035, -5.811, -3.856], [-1.259, -7.994, -3.855], [-2.517, -5.811, -3.854], [-3.779, -3.632, -3.855], [-0.002, -5.811, -3.854], [-1.261, -3.633, -3.855], [-0.001, -1.454, -3.855], [-5.036, -10.175, -2.313], [-2.518, -1.454, -2.313], [-3.777, -7.995, -2.313], [-5.036, -5.814, -2.313], [-1.259, -7.995, -2.313], [-2.518, -5.814, -2.313], [-3.777, -3.634, -2.313], [0.0, -5.814, -2.313], [-1.259, -3.634, -2.313], [0.0, -1.454, -2.313], [-3.777, -9.448, -1.799], [-1.259, -0.727, -1.799], [-2.518, -7.268, -1.799], [-3.777, -5.088, -1.799], [0.0, -7.268, -1.799], [-1.259, -5.088, -1.799], [-2.518, -2.907, -1.799], [-5.036, -7.268, -1.799], [0.0, -2.907, -1.799], [-5.036, -2.907, -1.799], [-3.777, -9.448, -0.257], [-1.259, -0.727, -0.257], [-2.518, -7.268, -0.257], [-3.777, -5.088, -0.257], [0.0, -7.268, -0.257], [-1.259, -5.088, -0.257], [-2.518, -2.907, -0.257], [-5.036, -7.268, -0.257], [0.0, -2.907, -0.257], [-5.036, -2.907, -0.257], [-2.518, -8.722, 0.257], [0.0, -8.722, 0.257], [-1.259, -6.541, 0.257], [-2.518, -4.361, 0.257], [-5.036, -8.722, 0.257], [0.0, -4.361, 0.257], [-1.259, -2.18, 0.257], [-3.777, -6.541, 0.257], [-5.036, -4.361, 0.257], [-3.777, -2.18, 0.257], [-2.518, -8.722, 1.799], [0.0, -8.722, 1.799], [-1.259, -6.541, 1.799], [-2.518, -4.361, 1.799], [-5.036, -8.722, 1.799], [0.0, -4.361, 1.799], [-1.259, -2.18, 1.799], [-3.777, -6.541, 1.799], [-5.036, -4.361, 1.799], [-3.777, -2.18, 1.799], [-1.259, -7.995, 2.313], [-5.036, -10.175, 2.313], [0.0, -5.814, 2.313], [-1.259, -3.634, 2.313], [-3.777, -7.995, 2.313], [-5.036, -5.814, 2.313], [0.0, -1.454, 2.313], [-2.518, -5.814, 2.313], [-3.777, -3.634, 2.313], [-2.518, -1.454, 2.313], [-1.255, -7.996, 3.858], [-5.036, -10.176, 3.857], [-0.001, -5.817, 3.857], [-1.256, -3.636, 3.855], [-3.774, -7.99, 3.855], [-5.036, -5.812, 3.857], [-0.001, -1.45, 3.852], [-2.519, -5.817, 3.855], [-3.777, -3.633, 3.857], [-2.519, -1.453, 3.855], [-1.258, -0.728, 4.37], [-2.514, -7.267, 4.371], [-3.78, -9.444, 4.366], [-1.26, -5.092, 4.368], [-6.293, -5.082, 4.365], [-5.036, -7.268, 4.364], [-2.514, -2.908, 4.366], [-5.038, -2.909, 4.369], [0.001, -7.269, 4.377], [-3.778, -5.087, 4.366], [-1.255, -0.734, 5.914], [-3.783, -9.448, 5.908], [-2.514, -2.911, 5.909], [-6.283, -5.082, 5.912], [-1.262, -5.089, 5.912], [-2.513, -7.266, 5.917], [-5.033, -2.9, 5.92], [-5.035, -7.265, 5.914], [-3.782, -5.091, 5.919], [0.004, -7.272, 5.93], [-0.002, -4.356, 6.394], [-2.513, -8.725, 6.397], [-3.775, -2.177, 6.413], [-2.52, -4.366, 6.415], [-1.25, -2.187, 6.423], [-3.778, -6.544, 6.421], [-5.038, -8.717, 6.434], [-1.255, -6.541, 6.434], [-0.002, -0.004, 6.435], [-5.03, -4.353, 6.43], [0.002, -4.354, 7.942], [-2.509, -8.72, 7.926], [-3.785, -2.174, 7.959], [-2.514, -4.367, 7.967], [-1.249, -2.178, 7.992], [-3.781, -6.549, 8.024], [-1.262, -6.532, 8.02], [-0.003, -8.72, 8.026], [-5.034, -8.724, 8.032], [-5.03, -4.359, 8.052], [-2.514, -1.466, 8.447], [-3.758, -3.623, 8.455], [-1.265, -3.631, 8.466], [-3.765, -8.007, 8.463], [-5.041, -5.819, 8.43], [0.002, -5.799, 8.479], [-1.262, -7.99, 8.487], [-2.531, -5.805, 8.49], [-5.033, -10.184, 8.502], [-6.299, -3.634, 8.504], [-0.165, -4.545, 10.084], [-2.766, -8.861, 10.038], [-2.827, -2.957, 10.118], [-2.797, -5.967, 10.518], [-6.094, -3.431, 10.544], [-4.884, -10.054, 10.613], [-0.93, -7.58, 10.726], [-4.968, -5.519, 11.541], [-4.445, -7.917, 11.947], [-3.031, -1.512, 12.144], [-2.95, -4.112, 12.277], [-0.886, -2.926, 12.602], [-0.938, -5.873, 12.53], [-1.205, -8.843, 12.871], [-5.385, -9.82, 13.176], [-5.233, -3.695, 13.293], [-3.706, -5.967, 13.725], [-3.397, -8.549, 14.098], [-3.201, -2.336, 14.4], [-1.656, -4.531, 14.536], [-1.486, -7.106, 14.802], [-5.675, -8.132, 15.102], [-5.916, -2.386, 15.251], [-6.127, -5.269, 15.284], [-3.963, -4.266, 15.74], [-3.767, -6.887, 16.018], [-2.28, -9.074, 16.215], [-2.021, -2.917, 16.55], [-1.723, -5.453, 16.926], [-0.283, -7.681, 17.278]]}}], "notes_on_the_results": {"notes": ["the search could add or remove atoms at the chemical potentials given, as if from a reservoir, and the interface energy includes what that gained; had the two crystals been their only source, with pure elements left over, the same cells would give 3.63 J/m², or less if those elements reacted in turn"]}, "run_times": ["structure search with the learned potential PET-MAD, 3 runs (225 to 246 atoms): 1,148 to 1,867 s each on 16 vCPUs (AMD EPYC).", "r²SCAN relaxation in our DFT code, 3 runs (225 to 246 atoms): 364 to 538 s each on 16 vCPUs (Intel Xeon).", "r²SCAN single point in our DFT code (225 atoms): 918 s on 16 vCPUs (AMD EPYC).", "r²SCAN single point in our DFT code, 2 runs (244 to 246 atoms): 200 to 257 s each on 16 vCPUs (AMD EPYC)."]}